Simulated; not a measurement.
{"formula": "Ca3Al3NbSi2O14", "space_group": "P321", "property": "doping limits", "method": {"name": "r²SCAN supercells of the charged native defects, at one k-point, relaxed in VASP, given their energies by single points in our DFT code, corrected for their size, and set against HSE06's band edges", "program": "VASP 6.6.1 for the supercells' structures, with our DFT code for their energies, our DFT code for the band edges and the permittivity, and pydefect 0.10.1 for the correction", "known_error": "Where two crystals' limits differed by 0.75 eV or more, the one with the lower value had reached the higher measured carrier density in 26 of 26 p-type pairs, mostly against three oxides, and 36 of 47 n-type ones, and in wide gaps the limits can be too hopeful by 0.7 eV or more. Those tests had VASP's energies for the supercells, and not our DFT code's. The cells weren't relaxed again in our DFT code, which would usually change the energies only slightly."}, "notes": ["A limit is the Fermi level at which the first of these native defects costs nothing, and says nothing of whether a dopant dissolves or is shallow.", "The remaining notes are on the crystal's structure and ground state.", "In a wide-gap oxide of Ti, V, Nb, Ta, Mo or W, the gap in r²SCAN is typically 0 to 15% below the measured edge of absorption, by our tests."], "caution": "Some of these results are doubtful; see the notes after them.", "structure": {"cell": {"a": 8.011, "c": 4.911}, "sites": [["Ca", "3e", 0.4232, 0, 0], ["Al", "3f", 0.7435, 0, 0.5], ["Nb", "1a", 0, 0, 0], ["Si", "2d", "1/3", "2/3", 0.4558], ["O", "2d", "1/3", "2/3", 0.7812], ["O", "6g", 0.0905, 0.2269, 0.7579], ["O", "6g", 0.155, 0.6835, 0.3197]], "relaxed_in": "r²SCAN", "starting_structure": "a calculated one from the Materials Cloud three-dimensional crystals database, as copied in the data set Massive Atomic Diversity"}, "values": {"host_band_gap_eV": 5.59, "p_type_limit_above_valence_band_eV": 2.01, "n_type_limit_below_conduction_band_eV": 0.74, "growth_for_these_limits": "the best for each doping", "are_only_lower_bounds": true}, "ground_state": {"method": "r²SCAN", "program": "our DFT code", "energy_above_hull_meV_per_atom": 17, "magnetic_order": "none"}, "notes_on_the_results": {"notes": ["The limits are from vacancies of Ca, Al, Nb, Si and O; the vacancy of a whole SiO₄ ion; interstitial Ca, Al, Nb, Si and O; the antisites O on Ca, O on Al, O on Nb, O on Si, Ca on O, Al on O, Al on Ca, Nb on O, Nb on Ca, Nb on Al, Nb on Si, Si on O, Si on Ca, Si on Al, Ca on Al, Ca on Nb, Al on Nb, Al on Si and Si on Nb. Net charges are in brackets, with any spin. With its electrons paired, each is taken at its usual charges, or, if it has none, at growing charges of both signs, up to one that is too great for it, and beyond 4 only as far as its ions' full charges lead. Unpaired electrons are tried where one of those states has a level for them. A listed state needn't be the defect's stable one anywhere in the gap, and at a high charge may include carriers that the host traps beside it. No molecular ion was calculated as an interstitial. The supercell has 69 atoms, and its images lie 9.4 Å apart. There, at one mean-value k-point, away from Γ, VASP relaxed 235 defect structures with PBEsol, and then, with r²SCAN, each defect's best at each charge that it held. A relaxation stops, often at its first step in the second functional, once it is predicted to gain under 4 meV more in the first or 8 meV in the second, and that gain is counted. One that runs out of steps may have up to 50 meV left. The size correction (after Kumagai and Oba) uses a static permittivity of 14.0 to 17.0 by axis.", "Aligned by the mean electrostatic potential, HSE06's valence-band top lies 0.77 eV below r²SCAN's, and its conduction-band bottom 0.39 eV above r²SCAN's, whose gap is 4.43 eV with the supercell's settings. HSE06 can make a gap this wide too narrow, and both limits too hopeful. In our tests the limits were up to 0.7 eV too hopeful in main-group oxides and nitrides, and the gaps fell shortest in salts, while those of titanates and a tantalate were about right. The chemical potentials are bounded by the crystal's competing phases, calculated in our DFT code with r²SCAN at 0 K, and by O₂ at 1000 K and 1 bar, with free energies from CODATA and the NIST-JANAF tables. Any lower form of its own formula is ignored. These energies put the crystal 17 meV per atom above its competing phases of other formulas, which is within the functional's error, so it is taken as level with them, which narrows the chemical potentials' range or fixes them.", "The formation energies and limits are from single points in our DFT code with r²SCAN, at the same k-point, on the structures that VASP relaxed in that functional. The elements' energies are our DFT code's too, as the chemical potentials are. The structures, the spins and the orbitals that decide which states count are VASP's. So are r²SCAN's own gap and band edges above, and the energy by which the perfect crystal traps a carrier, which therefore compares only roughly with the energies here.", "p-type limit: 2.01 eV, counted from the valence-band top into the gap. With the Fermi level there, Nb on Al (2+) costs nothing. This is with chemical potentials, counted from the elements at 0 K, of −5.90 eV for Ca, −6.62 eV for Al, −7.86 eV for Nb, −7.37 eV for Si and −1.10 eV for O, in equilibrium with O₂ gas at 1000 K and 1 bar, solid Al₂O₃ from the Materials Project, solid Ca₂Nb₂O₇ from the Materials Project, solid Ca₃Al₂Si₃O₁₂ from the Materials Project and solid Ca₂AlNbO₆ from Alexandria. The limit depends on how stable solid Ca₂AlNbO₆ really is, for which only a predicted structure was used.", "In that growth, with the Fermi level at the valence-band top, the formation energies, in the order in which the donors would pin it, are −4.03 eV for Nb on Al (2+), −2.00 eV for Si on Al (+), −3.21 eV for the O vacancy (2+), −1.47 eV for Nb on Si (+), an uncertain amount for the SiO₄ vacancy (4+), an uncertain amount for the SiO₄ vacancy (5+, spin 1/2), −3.38 eV for Nb on Ca (3+), an uncertain amount for Al on O (5+), −1.98 eV for Nb on Si (2+, spin 1/2), an uncertain amount for Ca on O (4+), an uncertain amount for Si on O (6+), −3.92 eV for Nb on O (6+, spin 1/2), an uncertain amount for Ca on O (5+, spin 1/2), an uncertain amount for Al on O (4+, spin 1/2), an uncertain amount for interstitial Nb (4+, spin 1/2), an uncertain amount for Nb on O (7+), −0.76 eV for Nb on Ca (2+, spin 1/2), −0.53 eV for Al on Ca (2+, spin 1/2), −0.12 eV for Nb on Al (+, spin 1/2), −0.07 eV for interstitial Si (3+, spin 1/2), an uncertain amount for Si on O (5+, spin 1/2), an uncertain amount for Nb on O (5+), 0.35 eV for Si on O (4+), 0.44 eV for Si on Ca (2+), 0.29 eV for Al on Ca (+), 1.20 eV for Ca on O (3+, spin 1/2), an uncertain amount for O on Ca (4+), 1.70 eV for Al on O (3+), 2.46 eV for Nb on O (4+, spin 1/2), an uncertain amount for O on Ca (3+, spin 1/2), 4.27 eV for Si on O (3+, spin 1/2), 3.36 eV for O on Ca (2+, spin 1), 3.81 eV for O on Si (2+), 5.81 eV for Nb on O (3+, spin 1), 5.97 eV for O on Nb (3+), 4.24 eV for Ca on O (2+), 4.51 eV for O on Al (2+, spin 1/2), 5.83 eV for Al on O (2+, spin 1/2), 6.57 eV for O on Nb (2+, spin 1/2), 7.43 eV for Si on O (2+), 4.52 eV for O on Ca (+, spin 1/2), 9.22 eV for Nb on O (2+, spin 1/2), 4.79 eV for Si on Ca (+, spin 1/2), 5.05 eV for O on Si (+, spin 1/2), 5.63 eV for O on Al (+), 8.09 eV for O on Nb (+, spin 1), 9.94 eV for Al on O (+), 11.30 eV for Si on O (+, spin 1/2) and 12.65 eV for Nb on O (+). The energy of interstitial Ca (2+) isn't given, since its structure may not be the lowest. The energy of interstitial Nb (5+) isn't given, since its structure may not be the lowest. The energy of interstitial Si (4+) isn't given, since its structure may not be the lowest. The energy of interstitial Al (3+) isn't given, since its structure may not be the lowest. Where an amount is called uncertain, the potentials at the distant atoms, on which its correction for the supercell's size is aligned, disagree among themselves. Where a defect costs more at a greater charge, by these energies it never takes that charge with the Fermi level in the gap. For a lower form of Al on O (5+), a lower form of Nb on O (3+, spin 1), a lower form of Nb on O (5+), a lower form of Nb on O (7+), a lower form of Si on O (6+), a lower form of Si on Ca (2+) and Si on Ca (3+) there is only a rough estimate from PBEsol, by which each would pin the Fermi level later. Nb on Al (2+) has 6 O at 1.90 to 2.25 Å, where Al had 4 O at 1.77 Å.", "n-type limit: 0.74 eV, counted from the conduction-band bottom into the gap. With the Fermi level there, Al on Nb (2−) costs nothing. This is with chemical potentials, counted from the elements at 0 K, of −3.23 eV for Ca, −2.53 eV for Al, −0.98 eV for Nb, −1.86 eV for Si and −3.83 eV for O, in equilibrium with solid Al₂O₃ from the Materials Project, solid Ca₂Nb₂O₇ from the Materials Project, solid Ca₃Al₂Si₃O₁₂ from the Materials Project, solid CaNb₂O₆ from the Materials Project and solid CaNb₂O₄ from the Materials Project.", "In that growth, with the Fermi level at the conduction-band bottom, the formation energies, in the order in which the acceptors would pin it, are −1.49 eV for Al on Nb (2−), −0.71 eV for Al on Si (−), −0.73 eV for the Ca vacancy (2−), −0.34 eV for Si on Nb (−), −0.84 eV for the Al vacancy (3−), −0.54 eV for Ca on Nb (3−), −0.47 eV for the Nb vacancy (5−), an uncertain amount for O on Nb (7−), 0.12 eV for Ca on Al (−), 0.53 eV for O on Ca (4−), 1.55 eV for O on Al (5−), an uncertain amount for O on Nb (6−, spin 1/2), 1.78 eV for the Si vacancy (4−), 1.99 eV for the Nb vacancy (4−, spin 1/2), 3.04 eV for O on Al (4−, spin 1/2), 4.15 eV for O on Nb (5−), 3.13 eV for O on Ca (3−, spin 1/2), 3.44 eV for the Si vacancy (3−, spin 1/2), 4.04 eV for O on Al (3−), 2.78 eV for the Al vacancy (2−, spin 1/2), an uncertain amount for O on Nb (4−, spin 1/2), 5.87 eV for O on Si (4−), 3.26 eV for Ca on Nb (2−, spin 1/2), an uncertain amount for Ca on O (4−), 2.32 eV for Al on Nb (−, spin 1/2), 4.77 eV for O on Ca (2−), 7.39 eV for O on Si (3−, spin 1/2), 7.73 eV for Al on O (3−), 7.95 eV for Nb on O (3−), 5.53 eV for Si on O (2−), 8.57 eV for O on Nb (3−), 6.94 eV for O on Al (2−, spin 1/2), 3.53 eV for interstitial O (−, spin 1/2), 7.10 eV for Nb on O (2−, spin 1/2), 7.53 eV for Al on O (2−, spin 1/2), 8.12 eV for Ca on O (2−), 8.81 eV for O on Si (2−), 11.06 eV for O on Nb (2−, spin 1/2), 6.81 eV for Si on O (−, spin 1/2), 6.86 eV for Al on O (−, spin 1), 7.37 eV for Nb on O (−), 7.40 eV for Ca on O (−, spin 3/2), 7.98 eV for O on Ca (−, spin 1/2), 10.16 eV for O on Al (−), 11.47 eV for O on Si (−, spin 1/2) and 14.74 eV for O on Nb (−, spin 1). The energy of interstitial O (2−) isn't given, since its structure may not be the lowest. Where an amount is called uncertain, the potentials at the distant atoms, on which its correction for the supercell's size is aligned, disagree among themselves. Where a defect costs more at a greater charge, by these energies it never takes that charge with the Fermi level in the gap. For a lower form of O on Al (5−), a lower form of O on Si (4−), O on Si (6−), Ca on O (3−), a lower form of Nb on O (3−) and Si on O (4−) there is only a rough estimate from PBEsol, by which each would pin the Fermi level later. Al on Nb (2−) has 6 O at 1.93 Å, where Nb had 6 O at 1.98 Å.", "O on Al (3+), O on Si (4+), O on Si (3+) and the Ca vacancy (−) are left out, since each doesn't hold that charge here, and takes electrons from the valence band or from distant atoms. Interstitial Ca (+) is left out, since it doesn't hold that charge here, and gives electrons to the conduction band or to distant atoms. Whether a defect holds a charge was tested only in PBEsol or r²SCAN, so a state that is left out might be held with the Fermi level between r²SCAN's band edge and HSE06's. One of the runs for O on Ca (4−) gave no usable energy, so a cheaper form may have been missed. A hole or an electron in a wide orbital that is made of a band's own states is taken to move with that band's edge from r²SCAN to HSE06. The formation energies above include that change, which is 0.77 eV for Ca on O (5+, spin 1/2).", "A self-trapped electron in the perfect crystal, which isn't counted here, costs nothing with the Fermi level 0.92 eV below the conduction-band bottom, by VASP, so it may pin the Fermi level there first."]}, "run_times": {"this_property": ["Our DFT code, r²SCAN single point (23 atoms, 36 k-points): 12 s on 4 vCPUs (AMD EPYC).", "Our DFT code, HSE06 single point with band energies (23 atoms, 36 k-points, bands at 5 k-points): 79 s on 16 vCPUs (AMD EPYC).", "Our DFT code, r²SCAN single point with band energies (23 atoms, 72 k-points, bands at 4 k-points): 16 s on 4 vCPUs (AMD EPYC).", "Our DFT code, r²SCAN DFPT Γ-point phonons, permittivity and Born charges with their ground state (23 atoms, 36 k-points, further k-points of its own for the field's response): 42 s on 16 vCPUs (AMD EPYC).", "pydefect, finite-size charge corrections, 341 runs: 2 to 5 s each on 4 vCPUs, summing to 15 min.", "Our DFT code, r²SCAN single point, 101 runs (1 k-point): from 10 s (69 atoms) to 1.9 min (69 atoms, spin-polarised, charged cell) on 4 vCPUs (Intel Xeon), summing to 90 min.", "Its runs, timed or not, include those on the perfect crystal, and any on an element, but not those behind its hull of competing phases."]}}